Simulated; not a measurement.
{"formula": "YTe3", "space_group": "Cmcm", "property": "sound speeds, the Debye temperature, and rough estimates of the thermal conductivity", "method": {"name": "Christoffel's equation for sound, starting from the crystal as relaxed in r²SCAN", "program": "dft", "run_in": "r²SCAN", "by_quantity": ["Debye temperature, longitudinal speed of sound, transverse speed of sound: r²SCAN, from the elastic constants"], "in_general": "The elastic constants, from strained cells in the ground state's own method, give the speeds and the Debye temperature. Cahill's model gives the conductivity of a glass, and Slack's formula a rough one for the crystal, with no scattering calculated and the anharmonicity guessed from Poisson's ratio. In our test on 51 measured crystals, with r²SCAN's elastic constants, Slack's was typically off by a factor of 2.6, either way. The ground state's own program gives the stresses. Our own scripts fit the elastic constants to them, and apply the published formulas.", "caveats": ["r²SCAN has no long-range dispersion forces, so any speed that rests on contacts between neutral layers, chains or molecules is unsure."]}, "notes": ["r²SCAN has no long-range dispersion forces, so any speed that rests on contacts between neutral layers, chains or molecules is unsure."], "caution": "Some of these results are doubtful; see the notes after them.", "structure": {"cell": {"a": 4.301, "b": 26.315, "c": 4.372}, "sites": [["Y", "4c", 0, 0.1716, 0.25], ["Te", "4c", 0, 0.2934, 0.25], ["Te", "4c", 0, 0.5757, 0.25], ["Te", "4c", 0, 0.9243, 0.25]], "relaxed_in": "r²SCAN", "starting_structure": "a calculated one from the Materials Project"}, "values": {"longitudinal_sound_speed_of_a_polycrystal_in_km/s": 3.12, "shear_sound_speed_of_a_polycrystal_in_km/s": 1.75, "Debye_mean_of_the_sound_speeds_in_km/s": 1.78, "highest_sound_speed_in_any_direction_in_km/s": 4.55, "lowest_sound_speed_in_any_direction_in_km/s": 1.2, "acoustic_impedance_of_a_polycrystal_in_MRayl": 19.8, "Debye_temperature_from_the_elastic_constants_in_K": 169, "least_lattice_thermal_conductivity_at_300_K_by_Cahill's_model_in_W/(m_K)": 0.36, "lattice_thermal_conductivity_at_300_K_by_Slack's_formula_in_W/(m_K)": null}, "notes_on_the_results": {"notes": ["Sound, from the elastic constants by the DFT code's r²SCAN: in a polycrystal 3.12 km/s lengthwise and 1.75 in shear, from a bulk modulus of 35.9 GPa, a shear modulus of 19.3 GPa and a density of 6.33 g/cm³. Its acoustic impedance is 19.8 MRayl.", "The three waves' speeds in km/s are 3.95, 2.77 and 1.22 along a; 2.40, 1.22 and 1.20 along b; 3.98, 2.77 and 1.20 along c. Over all directions they range from 1.20 to 4.55.", "Debye temperature: 169 K, from a mean speed of 1.78 km/s, which is over the single crystal's directions and weights the slowest waves most.", "Cahill's model gives 0.36 W/(m K) at 300 K for the conductivity that its lattice would have as a glass, which is roughly the least that it could have.", "In r²SCAN it is a metal, whose electrons carry and scatter heat, so Slack's estimate is left out.", "A strain moves atoms by up to 0.10 Å, so a constant may depend on the strain's size."]}, "run_times": {"this_calculation": ["r²SCAN relaxation in a fixed cell for the elastic constants, 7 runs (8 atoms, 16×16×16 k-mesh): from 3.6 min (3 steps) to 17 min (7 steps) on 16 vCPUs, summing to 63 min.", "r²SCAN single point for the elastic constants (8 atoms, 16×16×16 k-mesh): 79 s on 16 vCPUs (Intel Xeon).", "Together these used 17 vCPU-hours."]}}